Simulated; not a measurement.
{"film": "amorphous InGaZnO₄ of low density (4.75 g/cm³)", "defect": "one added H", "method": "Plane-wave PAW DFT in VASP 6.6.1, with the potentials In_d, Ga_d_GW, Zn, O and H, at 450 eV, in a periodic amorphous cell of about 72 metal atoms, made self-consistent at the one k-point (¼, ¼, ¼). Each run begins with a rough one in PBEsol, which in a charged cell gives a BRMIX warning, as it starts from neutral atoms. Every run is a single point at a structure that r²SCAN relaxed in our DFT code, in a cell that a learned potential had quenched. A defect's structure is a minimum from a search about one site. It needn't be the lowest there, nor its charge the stable one. The cell has one defect for about 100 O, and a uniform background cancels any charge. Its O are matched to the perfect film's by the least movement, which also names any vacant site, and a distance from the defect is from the nearest of that site and its H. r²SCAN and LAK are meta-GGAs, and HSE06 is a screened hybrid. A shift is a core electron's binding energy, as XPS sees it, less its element's mean in the perfect cell. An initial-state shift has no hole, and is that of the depth of r²SCAN's 1s level, for the metals too. A shift with the hole comes from the cost in total energy of taking an electron from one atom's O 1s, In 3d, Ga 2p or Zn 2p shell and out of the cell, while the valence electrons relax, without spin, and the atoms and the other core electrons are held. That cost less the 1s level's depth is set against its mean over eight O, or two atoms of that metal, drawn at random from the perfect cell, and the difference is added to the initial-state shift. A defect's cell is aligned with the perfect one on the levels of the half of the atoms that lie furthest from the defect. The atoms described are any hydroxyl's O, the nearest metal to any H on metal and, where electrons are trapped, the nearby metal or pair of metals whose spheres gain most s electrons in r²SCAN. Beside an H, those must also match the metals that hold the electrons in our DFT code. If that leaves no O or no metal, the most changed one is added, which is that within 4 Å whose 1s level the defect moves most, up or down. In, Ga and Zn count as bonded to O within 2.65, 2.35 and 2.5 Å, and to H within 2.45, 2.2 and 2.25, and H to O within 1.3.", "film's_making": "The film is modelled by 8 cubic, periodic and stoichiometric cells of 168 atoms, with no surface and no hydrogen of their own. A learned potential cooled each from a melt, at 10 K/ps from 1,900 to 700 K, in a swollen box that it then released, which left it less dense, with wider voids. r²SCAN relaxed the cells to zero pressure, though a cube keeps a shear stress of about 1 GPa, and aged them: it put a vacancy (neutral, and +2) or a proton at each O, or a hydride beside each metal atom, relaxed, undid that and relaxed again, and kept any form that was over 0.04 eV lower with no O–O or metal–metal bond. A wider search can still find lower ones. A sputtered or ALD film isn't made so, and its structure may differ.", "known_errors": "An initial-state shift can have the wrong sign beside a defect: in our first 450 or so defects, r²SCAN's hole added 0.4 to 1.0 eV at a hydroxyl, and took 0.3 to 1.0 eV from a metal with trapped electrons, 0.2 ± 0.1 from a hydride's metal and 0.1 ± 0.2 from an O beside a vacancy. Beside a charged defect that was alone, with no free carriers, the shifts would be roughly 0.2 eV higher for each positive charge and lower for each negative one, which can be 100% of them, and that isn't added. The few drawn atoms leave the zero of the shifts with a hole unsure by about 0.04 eV, or 8% of a shift of 0.5 eV. In five defects' cells, a cutoff of 600 eV or four k-points moved r²SCAN's shifts by at most 0.01 eV, or 2% of their mean size. Between gases, such shifts were within about 5% of those of PySCF with all electrons, though each metal had only two or three gases. No larger cell was tried, and no second code has repeated a film.", "lab_check": "Against hydroxyls' measured O 1s shifts in eight crystalline hydroxides and oxyhydroxides, r²SCAN's were 14% (0.16 eV) off on average, mostly too small, which passes our bar of 25%. LAK's and HSE06's were 12% off. In amorphous InGaZnO₄, ZnGa₂O₄ and ZnAl₂O₄, seven separations of O 1s from a metal's line, less the same in that metal's own oxide, were 92% (0.23 eV) off in r²SCAN, which misses that bar, though the sources themselves scatter by 0.1 to 0.3 eV. The shifts of metal–metal bonds in GaSe and InSe had the right sign and were 33% too small, but are too few for a test. No shift at a vacancy or a hydride was checked.", "series": "XPS shifts: added H atoms in amorphous InGaZnO₄ of low density (4.75 g/cm³)", "cell": {"name": "cell 6, site 84", "atoms_with_no_defect": "In24 Ga24 Zn24 O96", "side_Å": 13.84, "film's_density_g/cm³": 4.75}, "charge": "−1", "hydrogen_is": "a hydroxyl", "atoms_within_4_Å_of_the_defect_or_described_below,_by_their_numbers_in_this_cell,_xyz_in_Å": "H 168: 0.00 0.00 0.00; O 81: 0.38 0.42 -0.79; O 150: -0.03 -1.41 1.84; O 131: 0.10 1.48 1.85; In 18: 1.12 2.23 0.22; Zn 61: -0.89 -0.03 -2.37; O 160: -1.63 -1.56 -1.43; In 14: 2.39 -0.24 -1.45; O 77: -2.64 0.19 1.11; Ga 25: 1.29 -2.40 1.06; In 8: -2.04 -1.84 1.15; O 101: 2.69 -1.44 0.35; Zn 65: 0.45 -0.05 3.16; O 84: 1.07 -1.59 -2.59; Ga 35: -0.17 -2.71 -1.79; O 85: -2.21 1.44 -2.06; O 103: 3.01 1.53 -0.40; O 104: 0.39 -3.42 -0.19; O 120: 0.01 3.45 -0.97; In 7: -3.47 1.45 -0.33", "about_this_form": ["Its H is bonded as at charge +1, and metals nearby trap the two further electrons. Except in Ga-rich films with no In, such forms nearly always lie over their site's form at +1 in HSE06, even with the Fermi level at the conduction edge."], "atoms": [{"line": "O 1s of atom 81", "is": "a hydroxyl's O", "neighbours_(and_how_many_O_each_metal_has)": "Zn at 2.08 Å (4 O), In at 2.20 Å (5 O), In at 2.21 Å (6 O); H at 0.975 Å", "from_the_defect_Å": 0.98, "in_the_perfect_film": "Zn at 2.02 Å (5 O), In at 2.12 Å (5 O), In at 2.15 Å (6 O), In at 2.16 Å (5 O)", "moved_from_there_Å": 0.09, "initial-state_shift_in_r²SCAN_eV": 0.91, "of_which_the_change_from_the_perfect_film_eV": 0.81, "shift_with_the_hole_eV": {"r²SCAN": 1.61, "LAK": 1.75, "HSE06": 1.62}}, {"line": "In 3d of atom 8", "is": "a metal with a share of the trapped electrons", "neighbours": "O at 2.12, 2.17 and 2.63 Å; nearest metal Zn at 2.73 Å", "from_the_defect_Å": 2.98, "in_the_perfect_film": "O at 2.01, 2.07, 2.12, 2.17 and 2.34 Å; nearest metal Zn at 3.12 Å", "moved_from_there_Å": 1.98, "s_electrons_gained_in_r²SCAN": 0.24, "initial-state_shift_in_r²SCAN_eV": 0.36, "of_which_the_change_from_the_perfect_film_eV": 0.2, "shift_with_the_hole_eV": {"r²SCAN": -0.22, "LAK": -0.17, "HSE06": -0.26}}], "other_atoms_within_4_Å": {"columns": "the atom (and its neighbours), its distance from the defect in Å, its initial-state shift in r²SCAN, and the change in that from the perfect film, in eV", "rows": ["O 150 (InGaZn) 2.32 0.04 -0.17", "O 131 (InGaZn, was In2GaZn) 2.37 -0.53 -0.49", "In 18 (5 O) 2.51 -0.12 -0.06", "Zn 61 (4 O, was 5 O) 2.53 0.24 -0.05", "O 160 (InGaZn2) 2.68 0.32 -0.39", "In 14 (6 O) 2.80 -0.15 0.12", "O 77 (In3) 2.87 -0.53 -0.46", "Ga 25 (4 O) 2.93 -0.07 0.03", "O 101 (In2Ga) 3.07 0.22 0.07", "Zn 65 (4 O) 3.19 -0.38 -0.43", "O 84 (InGa2, was InGa2Zn) 3.22 -0.15 -0.09", "Ga 35 (4 O) 3.26 -0.09 -0.15", "O 85 (In2Zn2) 3.35 0.15 -0.06", "O 103 (In3) 3.40 -0.11 0.02", "O 104 (InGa2) 3.45 -0.08 -0.03", "O 120 (In2Zn) 3.59 -0.25 -0.02", "In 7 (6 O) 3.77 -0.37 -0.09"]}, "initial-state_shifts_in_r²SCAN_of_the_cell's_95_O_other_than_a_hydroxyl's": {"mean_change_from_the_perfect_film_of_the_10_within_4_Å_eV": -0.16, "greatest_eV": {"here": 1.0, "at_the_same_sites_in_the_perfect_film": 1.05}, "number_over_+0.8_eV": {"here": 1, "at_the_same_sites_in_the_perfect_film": 2}}, "rough_addition_to_the_shifts_beside_the_defect_if_it_were_alone,_with_no_background_or_free_carriers,_as_a_point_charge_in_the_film's_calculated_static_permittivity_eV": -0.31, "mean_seconds_for_one_hole_on_16_vCPUs,_with_the_last_two_starting_from_r²SCAN's_orbitals": {"the start in PBEsol": 272, "r²SCAN": 463, "LAK": 632, "HSE06": 2758}, "run_times": ["r²SCAN ground state, with core levels and field gradients, in VASP, 2 runs (168 to 169 atoms): 1,056 to 1,453 s each on 16 vCPUs (AMD EPYC, Intel Xeon).", "single points with a core hole in r²SCAN, then LAK, then HSE06, in VASP, 2 runs (169 atoms): 3,916 to 4,337 s each on 16 vCPUs (AMD EPYC, Intel Xeon).", "LAK ground state, with core levels and field gradients, in VASP (169 atoms): 1,029 s on 16 vCPUs (AMD EPYC).", "HSE06 ground state, with core levels and field gradients, in VASP (169 atoms): 2,878 s on 16 vCPUs (Intel Xeon)."]}